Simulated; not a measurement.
{"formula": "Ca2YAu2", "space_group": "P4/mbm", "property": "electric field gradients and quadrupole couplings", "method": {"name": "r²SCAN", "program": "dft", "known_error": "These runs use's own PAW data, which differ from the ground state's."}, "notes": ["The gradients are for atoms at rest. Vzz is the tensor's principal value of largest size. A coupling is the size of eQVzz/h, for the isotope's tabulated quadrupole moment Q (Stone, IAEA, INDC(NDS)-0833, 2021).", "Spin–orbit coupling is left out, which can move the gradients at and beside Au. In our tests it moved some heavy elements' by next to nothing, and Bi's in Bi₂Se₃ by over half."], "caution": "Some of these results are doubtful; see the notes after them.", "structure": {"cell": {"a": 7.76, "c": 4.39}, "sites": [["Ca", "4g", 0.1639, 0.6639, 0], ["Y", "2b", 0, 0, 0.5], ["Au", "4h", 0.3654, 0.8654, 0.5]], "relaxed_in": "r²SCAN", "starting_structure": "a calculated one from the Alexandria database"}, "values": {"sites": {"Ca": {"Vzz_1e21_V_per_m2": -1.47, "asymmetry": 0.92, "isotope": "43Ca", "quadrupole_coupling_size_MHz": 1.45, "highest_NQR_line_MHz": 0.281}, "Y": {"Vzz_1e21_V_per_m2": 3.84, "asymmetry": 0.0}, "Au": {"Vzz_1e21_V_per_m2": -8.48, "asymmetry": 0.69, "Vzz_axis": "at right angles to c (towards a neighbouring Au)", "isotope": "197Au", "quadrupole_coupling_size_MHz": 112, "highest_NQR_line_MHz": 60.4}}}, "ground_state": {"method": "r²SCAN", "program": "dft", "energy_above_hull_meV_per_atom": 50, "magnetic_order": "none"}, "notes_on_the_results": {"notes": ["By Löwdin's projections in the DFT code, Au's d orbitals hold 9.66 electrons, and dxy + dx²−y² − (dxz + dyz)/2 − dz² is −0.02, with z along the axis of Vzz. These counts move charge from anions to cations, so they compare only between sites with like neighbours, and to about 0.03 electron. A positive imbalance makes Vzz more positive, but uneven p orbitals, which aren't counted, often outweigh it.", "The gradient at Au is less sure than the known error says. Those of linear gold(I) were 11 to 38% too small, and those of square-planar gold(III) up to 1.9 mm/s off, most of all where the measured one is near zero.", "At Ca and Y, a coarser mesh of k-points may change the gradient by up to a quarter, or by 0.04 × 10²¹ V/m² where it is small.", "Where the asymmetry is near 1, Vzz's sign and axis say little."]}, "run_times": {"this_property": ["r²SCAN single point with electric field gradients (10 atoms, 1,536 k-points): 3.0 min on 4 vCPUs (Intel Xeon).", "r²SCAN single point with electric field gradients on a coarser k-mesh as a check (10 atoms, 640 k-points): 1.9 min on 4 vCPUs (Intel Xeon).", "r²SCAN single point (10 atoms, 350 k-points): 32 s on 4 vCPUs (AMD EPYC).", "Together these used 22 vCPU-minutes."]}}